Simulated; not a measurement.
{"formula": "La4CoPdI2", "space_group": "P2/m", "property": "electric field gradients and quadrupole couplings", "method": {"name": "r²SCAN+rVV10", "program": "dft", "known_error": "In our tests on 74 crystals, 83 quadrupole couplings of various elements lay typically 10% from the measured ones, and within 25% four times in five, though small ones can be far off."}, "notes": ["The gradients are for atoms at rest. Vzz is the tensor's principal value of largest size. A coupling is the size of eQVzz/h, for the isotope's tabulated quadrupole moment Q (Stone, IAEA, INDC(NDS)-0833, 2021). A site's number counts its element's sites in the structure's order.", "Spin–orbit coupling is left out, which can move the gradients at and beside I. In our tests it moved some heavy elements' by next to nothing, and Bi's in Bi₂Se₃ by over half."], "caution": "Some of these results are doubtful; see the notes after them.", "values": {"sites": {"La1": {"Vzz_1e21_V_per_m2": 6.07, "asymmetry": 0.25, "isotope": "139La", "quadrupole_coupling_size_MHz": 30.3, "highest_NQR_line_MHz": 6.44}, "La2": {"Vzz_1e21_V_per_m2": 5.56, "asymmetry": 0.48, "isotope": "139La", "quadrupole_coupling_size_MHz": 27.7, "highest_NQR_line_MHz": 5.8}, "Co": {"Vzz_1e21_V_per_m2": 11.8, "asymmetry": 0.06, "isotope": "59Co", "quadrupole_coupling_size_MHz": 120, "highest_NQR_line_MHz": 25.8}, "Pd": {"Vzz_1e21_V_per_m2": null}, "I1": {"Vzz_1e21_V_per_m2": 10.2, "asymmetry": 0.75, "Vzz_axis": "at 39° to its shortest bond (to La)", "isotope": "127I", "quadrupole_coupling_size_MHz": 169, "highest_NQR_line_MHz": 46.6}, "I2": {"Vzz_1e21_V_per_m2": 5.93, "asymmetry": 0.05, "Vzz_axis": "at 46° to its shortest bond (to La)", "isotope": "127I", "quadrupole_coupling_size_MHz": 98.7, "highest_NQR_line_MHz": 29.6}}}, "structure": {"cell": {"a": 7.187, "b": 4.299, "c": 8.412, "beta": 105.4}, "sites": [["La", "2m", 0.2382, 0, 0.8175], ["La", "2n", 0.2266, 0.5, 0.1884], ["Co", "1a", 0, 0, 0], ["Pd", "1e", 0.5, 0.5, 0], ["I", "1f", 0, 0.5, 0.5], ["I", "1g", 0.5, 0, 0.5]], "relaxed_in": "r²SCAN+rVV10", "starting_structure": "a calculated one from the Alexandria database"}, "ground_state": {"method": "r²SCAN+rVV10", "program": "dft", "energy_above_hull_meV_per_atom": 0, "magnetic_order": "none"}, "notes_on_the_results": {"notes": ["In 10²¹ V/m², Vzz comes out as +12.5 (asymmetry 0.27) at Pd. That isn't given as a value, since it's what is left of large parts that cancel, on which our codes have disagreed.", "By Löwdin's projections, I1's p orbital along the axis of Vzz holds 1.69 electrons, and the two across it 1.79 each on average; I2's p orbital along the axis of Vzz holds 1.73 electrons, and the two across it 1.80 each on average. These counts move charge from anions to cations, so they compare only between sites with like neighbours, and to about 0.03 electron. In our tests an imbalance of under 0.2 electron followed the gradient poorly.", "At La1, La2 and Co, a coarser mesh of k-points may change the gradient by up to a quarter, or by 0.04 × 10²¹ V/m² where it is small."]}, "run_times": {"this_property": ["r²SCAN+rVV10 single point with electric field gradients, 2 runs (8 atoms): 18 s (756 k-points) and 27 s (1,560 k-points) on 16 vCPUs (AMD EPYC).", "r²SCAN+rVV10 single point (8 atoms, 360 k-points): 13 s on 16 vCPUs (AMD EPYC).", "Together these used 15 vCPU-minutes."]}}